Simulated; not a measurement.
{"formula": "Y2CrAlC", "space_group": "P4/mmm", "property": "Bader charges", "method": {"name": "r²SCAN, with Bader's analysis of the density", "program": "our DFT code", "known_error": "In our tests on over 100 crystals, our DFT code's and VASP's mean charges of an element differed by 0.01 e in the median, and by about 0.3 e at most, in perchlorates, where our DFT code's match a calculation with all the electrons."}, "notes": ["A Bader charge is not an oxidation state: in a salt it's usually smaller, and in an alloy it also counts how the atoms share the space.", "Our own script averages the atoms' charges, and gives any maximum of the density on a bond between two like atoms of a non-metal or metalloid to those atoms.", "Electrons between the atoms, as in an electride, count as an atom's unless the density has a maximum there.", "The remaining notes are on the crystal's structure and ground state.", "r²SCAN puts the magnetic metals Cr, Fe and Co too low in energy beside many of their compounds, so one that has been made can seem unstable, most of all where that element is among its competing phases.", "r²SCAN can give a metal moments that are too large, or that the real one lacks, and can choose the wrong order."], "structure": {"cell": {"a": 4.986, "c": 3.919}, "sites": [["Y", "2e", 0, 0.5, 0.5], ["Cr", "1a", 0, 0, 0], ["Al", "1c", 0.5, 0.5, 0], ["C", "1b", 0, 0, 0.5]], "relaxed_in": "r²SCAN", "starting_structure": "a calculated one from the Alexandria database"}, "values": {"mean_charges_e": {"Y": 1.59, "Cr": 0.32, "Al": -1.47, "C": -2.03}, "mean_basin_volumes_Å3": {"Y": 16.1, "Cr": 17.6, "Al": 31.8, "C": 15.7}}, "ground_state": {"method": "r²SCAN", "program": "our DFT code", "energy_above_hull_meV_per_atom": 61, "magnetic_order": "antiferromagnetic"}, "run_times": {"this_property": ["Our DFT code, r²SCAN single point with Bader charges (10 atoms, 448 k-points, spin-polarised): 17 s on 16 vCPUs (Intel Xeon)."]}}